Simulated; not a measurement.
{"film": "Mo", "face": "Mo(110)", "precursor": "Mo(CH2CHCH2)Cp(CO)2", "co_reactants": ["NH3", "H2"], "abbreviations": {"CpH": "cyclopentadiene, C5H6", "Cp": "cyclopentadienyl, C5H5"}, "about": "A calculated cycle of thermal atomic layer deposition (ALD), in growth on one face of the film itself, so it says nothing of nucleation on another material. Its values are calculated, and use a measurement only where they say so. The precursor and the process may never have been tried, and volatility wasn't calculated. * marks an adsorbed species, (g) a gas and (s) a solid. Formulas show which atoms are joined, and no multiple bonds.", "caveat": "In rev-vdW-DF2's tests of this slab with Cl, CO and an adatom, a finer k-mesh than the energies' moved an energy of adsorption by up to 0.03 eV (1.5%), a wider cell (where the site was the same) by 0.02 eV (0.8%), and more held layers by 0.02 eV (0.9%), where the percentages are of those energies' mean size. ", "series": ["Thermal ALD on Mo(110) with NH3 and then H2, in which the metal's precursor changes", "Thermal ALD on Mo(110) from Mo(CH2CHCH2)Cp(CO)2, in which the co-reactant changes", "Thermal ALD from Mo(CH2CHCH2)Cp(CO)2 and NH3 and then H2, in which the film or its face changes"], "conditions": "Mo(CH2CHCH2)Cp(CO)2 at 10 Pa for 2 s, then NH3 at 100 Pa for 10 s, then H2 at 100 Pa for 10 s, each followed by 5 s in vacuum.", "method": {"slab": "The slab was cut from the crystal at rev-vdW-DF2's lattice (a = 3.149 Å), and is 6.7 Å thick, with its lowest 50% of atoms held.", "dft": "Plane-wave PAW DFT in our DFT code. Each adsorbed fragment and each step was calculated alone on a slab about 11 to 14 Å wide. Learned potentials proposed poses and paths, and rev-vdW-DF2 gave the structures and the adsorbates' harmonic vibrations. r²SCAN+rVV10, optB88-vdW and RPBE are single points on those. optB88-vdW is close kin to rev-vdW-DF2, so their agreement shows little. RPBE has no dispersion, and can leave a molecule unbound on those structures, which acts as a false barrier to its landing, so its kinetics means little for bulky precursors.", "network": "The steps were listed by rule: the loss of each ligand, the scissions of small fragments, chosen transfers of H and of ligands, and the ways to volatile products. A step outside that list may be faster. A metal complex or silane that any of our cycles doses is taken only in the pose in which it lands, even where a step makes it on the face. Some have a form that is lower by 0.2 to about 2 eV, so such a step can be far too slow. A larger ligand breaks down only by the one or two routes that a rough search with the learned potential PET-MAD found easiest, and takes H in one order. That choice matters: for one Ru precursor, adding other cycles' carbon fragments cut the growth 7 to 600 times, and the precursor's own deposition thousands of times.", "rates": "Harmonic transition-state theory, on the adsorbates' own modes less a saddle's lowest, with those under 50 cm⁻¹ raised to that, and ideal gases with their full entropy. There's no tunnelling, and equivalent paths count once. Diffusion and a molecule's landing in its adsorbed state are assumed to have no barrier. An atom joins or leaves a solid, with no barrier, as a bare adatom. On a flat face a lone one usually lies well above the solid, so the last ligand may leave more easily at a real step or island. A metal atom can also do so with one of the face's O, as at a kink, and in a further run with one halogen. Either can give etching, which may or may not be real. Where DFT's layers of a compound film's own elements, or of Al or Zn, gather into islands, atoms also pass straight between those and the solids, which can speed etching as well as growth, though a step's values are a lone adatom's. Other atoms first have to leave theirs.", "simulation": "Our own mean-field rate equations, with 15 sites a nm² and nothing fitted to measurements, ran from the clean face for up to 100 cycles. Residues can go on building up for thousands, so even a growth that isn't marked as still changing may later fall, or stop. By-products never return, one with a metal, Si or B but no C or H leaves no faster than its vapour pressure in that functional allows (where it isn't also a reactant, and the calculated solids and 100 Pa of O2 can make it up; RPBE's is often many powers of ten above the others', and can give false etching), and the face keeps its structure. In a cycle, residues stay on top and block the face, and a solid that their chemical potentials favour is only noted. The precursor was also run by itself, on the steps that all its cycles on this face share, and once more with its metal's carbides, nitrides, oxides and phosphides free to grow and one atomic layer of the film within reach. Any carbon of its own can also become graphite, with no barrier, in a third such run, and in no other. In those three its own O, and its N except on a nitride, are crowded as its other fragments are. No other solid has a surface of its own, so the model can miss the growth of an oxide that ends a real window. The cycles ended sooner only where they repeated exactly, or were very slow to integrate. Any others are marked as still changing if their deposit varied by over 5% plus 0.005 atoms a nm² in the last 30, unless they swing. A swing's mean can depend on the time steps. Bare foreign adatoms that are under 1e-20 a site name no solid, unless the face also holds islands of them, or bare carbon chains.", "crowding": "A fragment's binding weakens as in DFT's layers of it, or of one with the same two or more atoms other than H, and steeply beyond the densest, which a small cell can make too sharp for a large ligand. Any other, and NH3, is raised by the layer's spreading pressure times its van der Waals footprint, and if it's volatile by at most its binding. Any attraction in DFT's layers is left out, unless single atoms gather into islands. A gas with a calculated vapour pressure counts as volatile above 1e-4 Pa, a sharp switch that can itself start or stop the growth. Only this cycle's own layers lend their curves, so another cycle on this face may crowd the same fragment differently. A molecule that may lie on top of the layer takes almost no room, so one that evaporates slowly can pile up past a layer. A metal complex's saddle is raised as its reactants are, and any other by the mean of its two sides. There are no hydrogen bonds between unlike species, so NH3 and H2O are hindered too much. In 5678 of our rev-vdW-DF2 calculations of a fragment or a saddle in a layer of another, made after this rule was chosen, the mean rise was 0.52 eV, and 0.80 eV by this rule, whose mean error was 0.50 eV (77% of the rises' mean size). 40% of those layers were of O, CO, Cl or F, and 75% on pure metals. A full layer can jam, since a step's products need their whole size in it, which can give a false lack of growth. Growth can be very sensitive to those sizes: making one residue 7% smaller cut one cycle's a hundredfold, and giving fragments that differ only in H their own sizes, in place of one, moved some onsets by over 200 K, in several functionals alike. The model also assumes that H crowds only H, that bare metal atoms crowd only each other, that a co-reactant's own O, N, halogen, Si, B, Al or Zn species crowd only each other (but for O beside a halide or oxide precursor), and that all the rest crowd each other. In DFT's layers those groups do crowd each other. The assumption stands in for a real layer's defects and for reactions on top of it, so the groups' amounts can add up to more than a real face holds. One further run has a single group. Where a layer was calculated in two cells, and its lone fragment binds more strongly in the wider one than in the narrower, that gain is left out, as is any smaller repulsion."}, "checks_against_measurements": ["This model missed our pass mark against published processes (70% of each outcome right, and temperatures within 50 K, better than guessing their median and 75% in order). So did an earlier version, whose cases guided its changes. It ran at its own doses, on flat faces, and is fitted to no case, but wasn't built blind to any. Growth counted, self-limited or not, at any temperature that the paper tried, unless one foreign solid stayed favoured. The figures are rev-vdW-DF2's. Its new cases are too few for a pass. Of 6 processes that grew the metal, it grew it in 3, but all of those are just old cases with one more dose. In 6 that grew an oxide or a nitride, it grew no metal, but nothing else either. For 7 precursors, its temperatures of decomposition were a mean 219 K from the published ones (42% of the absolute temperature; +162 K with its sign), or 120 K (23%; +40 K) if their carbon can become graphite, against 85 K for guessing their median. Many of the published ones are only upper bounds, and one is disputed. On the old cases, which are no test of the changes, it grew the metal in 19 of the 24 that did (RPBE in 4, and rev-vdW-DF2 in 2 if every adsorbate crowds every other), and wrongly in 3 of the 11 that didn't. It was off by 78 K (16%; +58 K) in 18 lowest reported temperatures of growth, against 47 K for guessing, and by 267 K (50%; +255 K) in 8 of decomposition, or 126 K (24%; +37 K) with graphite, against 86 K. Temperatures outside 50 to 650 °C count as those ends, and without graphite 9 of the 15 precursors didn't decompose below 650 °C. Most of the processes that grew the metal burn the ligands of Ru, Rh or Ir, and none confirms the model's growth from a chloride, or of a silicide or an aluminide.", "Against the tabulated enthalpies of 26 whole reactions of 12 precursors (halides, carbonyls and RuO₄), for each molecule of precursor, the mean absolute error was 1.57 eV (47% of the mean size) in rev-vdW-DF2, 1.59 (47%) in r²SCAN+rVV10, 1.94 (57%) in optB88-vdW and 1.76 (52%) in RPBE. Every one was too far uphill in every method, so the methods' spread doesn't show this error. VASP repeated three of them in all but RPBE, and was a further 0.05 to 0.36 eV uphill (2% to 13% of the error). In rev-vdW-DF2, 93 differences between them of over 0.3 eV (5.1 on average) were 15% off, and 95% had the right sign. So rev-vdW-DF2 missed our pass mark (0.5 eV and 15%). For 3 that burn two precursors' ligands, the mean absolute error was 5.53 eV (8.9% of the mean size) in rev-vdW-DF2, 4.46 (7.1%) in r²SCAN+rVV10, 5.67 (9.1%) in optB88-vdW and 4.88 (7.8%) in RPBE. So rev-vdW-DF2 missed our pass mark (the same).", "Against 15 barriers of small molecules on Ru, Rh, Ir and NiAl, derived from measurements (three are those of functionals that match molecular beams, one of them RPBE), the mean absolute error was 0.41 eV (46% of the mean size) in rev-vdW-DF2, 0.50 (55%) in r²SCAN+rVV10, 0.35 (39%) in optB88-vdW and 0.16 (18%) in RPBE. On average rev-vdW-DF2 put the 7 from the gas 0.56 eV (77%) too low, the 5 splittings on the surface 0.29 eV (31%) too low and the 3 recombinations 0.28 eV (22%) too high. In rev-vdW-DF2, 29 differences between them of over 0.2 eV (0.87 on average) were 58% off, and 86% had the right sign. So rev-vdW-DF2 missed our pass mark (0.2 eV and 25%, with differences under 50% off and 85% right in sign). RPBE met it. Trends between faces are barely tested. No measured case had a halogen, a precursor or a large ligand, or was on Mo or a silicide.", "Against 9 binding energies of H, O and small molecules on Ru, Rh and Ir, derived from measurements, the mean absolute error was 0.33 eV (29% of the mean size) in rev-vdW-DF2, 0.49 (43%) in r²SCAN+rVV10, 0.33 (29%) in optB88-vdW and 0.29 (25%) in RPBE. In rev-vdW-DF2, all of them were too strong. RPBE's error is mostly that of NH₃ and two alkanes, which it binds too weakly or not at all. In rev-vdW-DF2, 7 differences between them of over 0.2 eV (0.61 on average) were 25% off, and 100% had the right sign. So rev-vdW-DF2 missed our pass mark (0.2 eV and 25%, with differences under 50% off and 85% right in sign). Trends between faces are barely tested. No measured case had a halogen, a precursor or a large ligand, or was on Mo or a compound."], "this_network": {"fragments": 90, "steps": {"with a saddle": 135, "with no saddle on their lowest proposed path": 2, "with an estimated top": 5}, "layers": 19}, "how_steps_are_given": "Each functional's list is the reaction energy and the barrier (electronic, in eV), and log10 of the rate constant per second at 200, 300 and 400 °C. All are for the bare face, and count from reactants that lie apart, so crowding changes them. A rate is the constant times each reactant's coverage, and a landing's is for one site at its dose's pressure. The bonds and the prefactor are rev-vdW-DF2's, and the prefactor goes with the electronic barrier at 300 °C. The lists of fastest steps rank only scissions, chosen transfers and desorption, and not additions or most other reverse steps, which may be faster.", "cycle": {"simulation": "rev-vdW-DF2's at 625 °C", "outcome": "self-limited growth, with solid MoC favoured", "its last cycle's balance for each Mo atom, to two figures, without traces but with side reactions, which an endless supply of gas can make huge": "Mo(CH2CHCH2)Cp(CO)2(g) + 1800 NH3(g) → Mo(s) + 0.049 C2H4(g) + 0.16 C2H2(g) + 7.6 HCN(g) + 2 CO(g) + 2600 H2(g) + 880 N2(g)", "route": "One closed route along that cycle's net flows, for one unit of Mo. Others run beside it, so its net reaction needn't be the balance. On balance this route takes up no H2.", "net": {"reaction": "Mo(CH2CHCH2)Cp(CO)2(g) + 8 NH3(g) → Mo(s) + 8 HCN(g) + 2 CO(g) + 13 H2(g)", "electronic energy, and free energy at 200, 300 and 400 °C with each gas at 1 bar, in eV": {"rev-vdW-DF2": [18.69, 6.53, 4.64, 2.73], "r²SCAN+rVV10": [20.72, 8.56, 6.67, 4.75], "optB88-vdW": [17.82, 5.66, 3.77, 1.85], "RPBE": [17.33, 5.17, 3.28, 1.36]}, "agreement": "The functionals agree on the sign at 300 °C, where they differ by up to 3.39 eV, or 74% of its mean size.", "by_other_methods": {"about": "Enthalpy at 298 K, partly from measurement. The gases and the solid's free atoms are in each method, in Gaussians, with rev-vdW-DF2's vibrations. The atoms condense by their elements' measured enthalpies of sublimation (CRC Handbook, 2000), and a compound forms from its elements in rev-vdW-DF2. It has no spin–orbit coupling, whose lowering of a heavy atom would put deposition further downhill. No rate or simulation uses it. Against the tabulated enthalpies of 12 reductions of gaseous halides and oxides by H₂, the mean absolute error was 0.46 eV (20% of the mean size) in ωB97M-V, 0.55 (23%) in ωB97M(2) and 0.35 (15%) in CCSD(T). So ωB97M-V missed our pass mark (0.5 eV and 15%). On the 26 reactions by which the slabs' methods were checked, the mean absolute error was 0.72 eV (21% of the mean size) in ωB97M-V, 0.85 (25%) in ωB97M(2) and 0.32 (9.4%) in CCSD(T). On the 3 that burn ligands, the mean absolute error was 1.68 eV (2.7% of the mean size) in ωB97M-V, 1.68 (2.7%) in ωB97M(2) and 0.32 (2.1%) in CCSD(T) (on the 1 that gave a value). No scored case had Rh or Ir.", "enthalpy_at_25_°C_eV": {"CCSD(T)": 13.8, "ωB97M-V": 14.56, "ωB97M(2)": 14.61}}}, "doses": [{"dose": "Mo(CH2CHCH2)Cp(CO)2", "sum": "Mo(CH2CHCH2)Cp(CO)2(g) → Mo(s) + 2 CO(g) + 5 H2(g) + 3 C2* + 2 C*", "steps": [{"step": "Mo(CH2CHCH2)Cp(CO)2(g) → Mo(CH2CHCH2)Cp(CO)2*", "rev-vdW-DF2": [-5.17, 0.0, 3.7, 3.7, 3.6], "r²SCAN+rVV10": [-5.74, 0.0, 3.7, 3.7, 3.6], "optB88-vdW": [-4.85, 0.0, 3.7, 3.7, 3.6], "RPBE": [-2.33, 0.0, 3.7, 3.7, 3.6]}, {"step": "Mo(CH2CHCH2)Cp(CO)2* → MoCp(CO)2* + CH2CHCH2*", "note": "Its top isn't a converged saddle, but is held where a learned potential's was.", "rev-vdW-DF2": [-1.34, 0.14, 11.3, 11.6, 11.8], "r²SCAN+rVV10": [-1.46, 0.15, 11.2, 11.5, 11.7], "optB88-vdW": [-1.33, 0.1, 11.7, 11.9, 12.1], "RPBE": [-1.49, 0.12, 11.5, 11.7, 11.9], "log10_prefactor": 12.8}, {"step": "MoCp(CO)2* → Mo(CO)2* + (Cp)*", "note": "Its top is the highest of several saddles.", "rev-vdW-DF2": [0.6, 1.7, -4.0, -1.1, 1.0], "r²SCAN+rVV10": [0.62, 1.82, -5.3, -2.1, 0.1], "optB88-vdW": [0.7, 1.77, -4.7, -1.7, 0.5], "RPBE": [0.88, 2.12, -8.5, -4.8, -2.2], "bonds_at_the_saddle": "Mo–C 2.86 Å", "log10_prefactor": 13.9}, {"step": "(Cp)* → CHCHCHCHCH*", "rev-vdW-DF2": [-0.53, 0.63, 6.7, 7.8, 8.6], "r²SCAN+rVV10": [-0.61, 0.65, 6.6, 7.7, 8.5], "optB88-vdW": [-0.52, 0.66, 6.4, 7.6, 8.4], "RPBE": [-0.46, 0.69, 6.2, 7.4, 8.2], "bonds_at_the_saddle": "C–C 2.00 Å", "log10_prefactor": 13.4}, {"step": "CHCHCHCHCH* → CHCHCCHCH* + H*", "rev-vdW-DF2": [-0.44, 0.43, 10.5, 11.0, 11.4], "r²SCAN+rVV10": [-0.53, 0.4, 10.7, 11.2, 11.6], "optB88-vdW": [-0.42, 0.48, 9.9, 10.5, 11.0], "RPBE": [-0.38, 0.49, 9.8, 10.5, 10.9], "bonds_at_the_saddle": "C–H 1.54 Å", "log10_prefactor": 14.8}, {"step": "CHCHCCHCH* → CHCHCCH* + CH*", "rev-vdW-DF2": [-0.7, 0.56, 7.8, 8.7, 9.4], "r²SCAN+rVV10": [-0.83, 0.51, 8.3, 9.2, 9.8], "optB88-vdW": [-0.64, 0.67, 6.5, 7.7, 8.6], "RPBE": [-0.72, 0.61, 7.2, 8.2, 9.0], "bonds_at_the_saddle": "C–C 1.90 Å", "log10_prefactor": 13.6}, {"step": "Mo(CO)2* → Mo(CO)* + CO*", "rev-vdW-DF2": [0.5, 0.5, 8.6, 9.3, 9.9], "r²SCAN+rVV10": [0.55, 0.55, 8.2, 9.3, 9.9], "optB88-vdW": [0.44, 0.44, 9.0, 9.7, 10.2], "RPBE": [0.39, 0.39, 8.8, 9.6, 10.1], "bonds_at_the_saddle": "Mo–C 3.05 Å", "log10_prefactor": 13.7}, {"step": "CHCHCCH* → C2H2* + CHC*", "rev-vdW-DF2": [-0.95, 0.41, 8.9, 9.6, 10.1], "r²SCAN+rVV10": [-1.09, 0.4, 9.0, 9.7, 10.2], "optB88-vdW": [-0.95, 0.46, 8.4, 9.2, 9.8], "RPBE": [-0.97, 0.46, 8.4, 9.2, 9.8], "bonds_at_the_saddle": "C–C 1.85 Å", "log10_prefactor": 13.2}, {"step": "CH2CHCH2* → CH2CHCH* + H*", "rev-vdW-DF2": [-0.37, 0.53, 9.2, 10.0, 10.6], "r²SCAN+rVV10": [-0.41, 0.58, 8.7, 9.6, 10.3], "optB88-vdW": [-0.37, 0.54, 9.1, 9.9, 10.5], "RPBE": [-0.35, 0.57, 8.9, 9.7, 10.4], "bonds_at_the_saddle": "C–H 1.76 Å", "log10_prefactor": 14.7}, {"step": "CH2CHCH* → CHCHCH* + H*", "rev-vdW-DF2": [-0.43, 0.39, 10.3, 10.8, 11.2], "r²SCAN+rVV10": [-0.51, 0.4, 10.2, 10.7, 11.1], "optB88-vdW": [-0.37, 0.41, 10.0, 10.6, 11.0], "RPBE": [-0.35, 0.4, 10.1, 10.7, 11.1], "bonds_at_the_saddle": "C–H 1.53 Å", "log10_prefactor": 14.2}, {"step": "CHCHCH* → C2H2* + CH*", "rev-vdW-DF2": [-1.16, 0.17, 11.2, 11.5, 11.7], "r²SCAN+rVV10": [-1.32, 0.15, 11.5, 11.8, 11.9], "optB88-vdW": [-1.18, 0.18, 11.1, 11.5, 11.7], "RPBE": [-1.22, 0.16, 11.4, 11.6, 11.9], "bonds_at_the_saddle": "C–C 1.84 Å", "log10_prefactor": 13.1}, {"step": "Mo(CO)* → Mo* + CO*", "rev-vdW-DF2": [0.2, 0.2, 11.1, 11.5, 11.8], "r²SCAN+rVV10": [0.17, 0.2, 10.9, 11.4, 11.7], "optB88-vdW": [0.16, 0.16, 11.9, 12.1, 12.3], "RPBE": [0.12, 0.12, 12.6, 12.9, 13.1], "bonds_at_the_saddle": "Mo–C 2.77 Å", "log10_prefactor": 13.3}, {"step": "C2H2* → CHC* + H*", "times": "2", "rev-vdW-DF2": [-0.03, 1.07, 3.5, 5.3, 6.5], "r²SCAN+rVV10": [-0.08, 1.12, 3.0, 4.8, 6.1], "optB88-vdW": [-0.01, 1.1, 3.2, 5.0, 6.3], "RPBE": [0.01, 1.12, 3.0, 4.9, 6.2], "bonds_at_the_saddle": "C–H 1.69 Å", "log10_prefactor": 14.7}, {"step": "CHC* → C2* + H*", "times": "3", "rev-vdW-DF2": [-0.15, 1.0, 3.8, 5.5, 6.6], "r²SCAN+rVV10": [-0.21, 1.02, 3.6, 5.3, 6.5], "optB88-vdW": [-0.14, 1.05, 3.3, 5.1, 6.3], "RPBE": [-0.1, 1.05, 3.3, 5.0, 6.3], "bonds_at_the_saddle": "C–H 1.39 Å", "log10_prefactor": 14.3}, {"step": "CO* → CO(g)", "times": "2", "rev-vdW-DF2": [1.97, 1.97, -4.7, -1.1, 1.4], "r²SCAN+rVV10": [2.17, 2.17, -6.7, -2.8, -0.1], "optB88-vdW": [1.91, 1.91, -4.0, -0.5, 1.8], "RPBE": [1.45, 1.45, 0.9, 3.5, 5.3], "log10_prefactor": 16.2}, {"step": "CH* → C* + H*", "times": "2", "rev-vdW-DF2": [-0.01, 1.11, 2.3, 4.2, 5.5], "r²SCAN+rVV10": [-0.03, 1.18, 1.5, 3.5, 4.9], "optB88-vdW": [0.04, 1.17, 1.6, 3.6, 5.0], "RPBE": [0.16, 1.24, 0.9, 3.0, 4.5], "bonds_at_the_saddle": "C–H 1.53 Å", "log10_prefactor": 13.9}, {"step": "2 H* → H2*, with no saddle by assumption", "times": "5", "note": "Many starts of H2* fell apart as they relaxed on the learned potential PET-MAD, so the simulation lets it split and rejoin with no saddle, beside any path that has one. DFT didn't test that.", "reaction_energy_eV": {"rev-vdW-DF2": 1.01, "r²SCAN+rVV10": 1.13, "optB88-vdW": 0.99, "RPBE": 0.95}}, {"step": "H2* → H2(g)", "times": "5", "rev-vdW-DF2": [0.4, 0.4, 10.5, 11.1, 11.6], "r²SCAN+rVV10": [0.49, 0.49, 9.5, 10.3, 10.9], "optB88-vdW": [0.35, 0.35, 11.0, 11.6, 11.9], "RPBE": [0.21, 0.21, 12.6, 12.8, 13.0], "log10_prefactor": 14.7}, {"step": "Mo* → Mo(s)", "reaction_energy_eV": {"rev-vdW-DF2": -1.12, "r²SCAN+rVV10": -1.18, "optB88-vdW": -1.03, "RPBE": -0.99}}]}, {"dose": "NH3", "sum": "8 NH3(g) + 3 C2* + 2 C* → 8 HCN(g) + 8 H2(g)", "steps": [{"step": "NH3(g) → NH3*", "times": "8", "rev-vdW-DF2": [-1.12, 0.0, 5.3, 5.2, 5.2], "r²SCAN+rVV10": [-1.21, 0.0, 5.3, 5.2, 5.2], "optB88-vdW": [-1.12, 0.0, 5.3, 5.2, 5.2], "RPBE": [-0.67, 0.0, 5.3, 5.2, 5.2]}, {"step": "C2* → 2 C*", "times": "3", "rev-vdW-DF2": [0.13, 1.78, -5.2, -2.0, 0.3], "r²SCAN+rVV10": [0.1, 1.82, -5.6, -2.3, 0.1], "optB88-vdW": [0.21, 1.78, -5.1, -1.9, 0.4], "RPBE": [0.35, 1.74, -4.7, -1.5, 0.7], "bonds_at_the_saddle": "C–C 2.06 Å", "log10_prefactor": 13.7}, {"step": "NH3* → NH2* + H*", "times": "8", "rev-vdW-DF2": [-0.83, 0.76, 5.8, 6.9, 7.7], "r²SCAN+rVV10": [-0.9, 0.78, 5.7, 6.8, 7.6], "optB88-vdW": [-0.82, 0.82, 5.2, 6.4, 7.3], "RPBE": [-0.65, 0.92, 4.1, 5.5, 6.5], "bonds_at_the_saddle": "N–H 1.33 Å", "log10_prefactor": 13.6}, {"step": "NH2* → NH* + H*", "times": "8", "rev-vdW-DF2": [-0.92, 0.52, 9.3, 10.0, 10.5], "r²SCAN+rVV10": [-1.03, 0.5, 9.5, 10.1, 10.6], "optB88-vdW": [-0.89, 0.59, 8.5, 9.3, 9.9], "RPBE": [-0.81, 0.62, 8.2, 9.1, 9.7], "bonds_at_the_saddle": "N–H 1.27 Å", "log10_prefactor": 14.5}, {"step": "NH* → H* + N*", "times": "8", "rev-vdW-DF2": [-0.2, 1.16, 2.6, 4.5, 5.9], "r²SCAN+rVV10": [-0.25, 1.21, 2.1, 4.1, 5.5], "optB88-vdW": [-0.2, 1.22, 2.0, 4.0, 5.4], "RPBE": [-0.2, 1.19, 2.4, 4.3, 5.7], "bonds_at_the_saddle": "N–H 1.30 Å", "log10_prefactor": 14.8}, {"step": "C* + N* → CN*", "times": "8", "rev-vdW-DF2": [0.51, 1.96, -7.7, -4.1, -1.5], "r²SCAN+rVV10": [0.58, 2.09, -9.1, -5.2, -2.5], "optB88-vdW": [0.52, 1.95, -7.5, -4.0, -1.4], "RPBE": [0.43, 1.84, -6.4, -3.0, -0.6], "bonds_at_the_saddle": "C–N 1.88 Å", "log10_prefactor": 13.2}, {"step": "CN* + H* → HCN*", "times": "8", "rev-vdW-DF2": [0.12, 1.24, 0.5, 2.8, 4.4], "r²SCAN+rVV10": [0.18, 1.32, -0.4, 2.1, 3.8], "optB88-vdW": [0.11, 1.25, 0.4, 2.7, 4.3], "RPBE": [0.08, 1.24, 0.5, 2.8, 4.4], "bonds_at_the_saddle": "C–H 1.65 Å", "log10_prefactor": 13.7}, {"step": "HCN* → HCN(g)", "times": "8", "rev-vdW-DF2": [3.36, 3.36, -18.3, -12.1, -7.8], "r²SCAN+rVV10": [3.65, 3.65, -21.4, -14.7, -10.0], "optB88-vdW": [3.23, 3.23, -16.9, -11.0, -6.8], "RPBE": [2.58, 2.58, -9.9, -5.2, -1.9], "log10_prefactor": 17.4}, {"step": "2 H* → H2*, with no saddle by assumption", "times": "8", "values": "as above"}, {"step": "H2* → H2(g)", "times": "8", "values": "as above"}]}]}, "competing_reactions": {"fastest_steps_of_each_reactant_and_ligand": {"Mo(CH2CHCH2)Cp(CO)2*": [{"step": "Mo(CH2CHCH2)Cp(CO)2* → MoCp(CO)2* + CH2CHCH2*", "values": "as above"}, {"step": "Mo(CH2CHCH2)Cp(CO)2* → Mo(CH2CHCH)Cp(CO)2* + H*", "rev-vdW-DF2": [-1.14, 0.46, 9.8, 10.5, 11.0], "r²SCAN+rVV10": [-1.17, 0.46, 9.8, 10.5, 10.9], "optB88-vdW": [-1.14, 0.51, 9.3, 10.1, 10.6], "RPBE": [-1.17, 0.54, 9.0, 9.8, 10.4], "bonds_at_the_saddle": "C–H 1.59 Å", "log10_prefactor": 14.5}, {"step": "Mo(CH2CHCH2)Cp(CO)2* → Mo(CH2CHCH2)Cp(CO)* + CO*", "rev-vdW-DF2": [-0.02, 0.38, 8.9, 9.7, 10.2], "r²SCAN+rVV10": [-0.06, 0.42, 8.5, 9.3, 9.9], "optB88-vdW": [-0.1, 0.35, 9.3, 9.9, 10.4], "RPBE": [-0.27, 0.4, 8.7, 9.5, 10.0], "bonds_at_the_saddle": "Mo–C 2.74 Å", "log10_prefactor": 13.0}, {"step": "Mo(CH2CHCH2)Cp(CO)2* → Mo(CH2CHCH2)Cp(CO)2(g)", "rev-vdW-DF2": [5.17, 5.17, -35.8, -26.0, -19.1], "r²SCAN+rVV10": [5.74, 5.74, -41.9, -31.0, -23.4], "optB88-vdW": [4.85, 4.85, -32.4, -23.2, -16.7], "RPBE": [2.33, 2.33, -5.5, -1.0, 2.2], "log10_prefactor": 19.5}], "NH3*": [{"step": "NH3* + N* → NH2* + NH*", "rev-vdW-DF2": [-0.63, 0.58, 7.3, 8.1, 8.7], "r²SCAN+rVV10": [-0.65, 0.62, 7.0, 7.8, 8.4], "optB88-vdW": [-0.62, 0.6, 7.1, 7.9, 8.5], "RPBE": [-0.45, 0.7, 6.1, 7.1, 7.8], "bonds_at_the_saddle": "N–H 1.22 Å, N–H 1.45 Å", "log10_prefactor": 13.2}, {"step": "NH3* → NH2* + H*", "values": "as above"}, {"step": "NH3* → NH3(g)", "rev-vdW-DF2": [1.12, 1.12, 4.3, 6.2, 7.5], "r²SCAN+rVV10": [1.21, 1.21, 3.3, 5.4, 6.8], "optB88-vdW": [1.12, 1.12, 4.3, 6.2, 7.4], "RPBE": [0.67, 0.67, 9.1, 10.2, 10.8], "log10_prefactor": 16.0}], "H2*": [{"step": "H2* → 2 H*", "rev-vdW-DF2": [-1.01, 0.07, 12.9, 12.9, 13.0], "r²SCAN+rVV10": [-1.13, 0.05, 13.0, 13.1, 13.1], "optB88-vdW": [-0.99, 0.09, 12.7, 12.8, 12.8], "RPBE": [-0.95, 0.07, 12.9, 12.9, 12.9], "bonds_at_the_saddle": "H–H 1.02 Å", "log10_prefactor": 13.5}, {"step": "H2* → H2(g)", "values": "as above"}], "CH2CHCH2*": [{"step": "CH2CHCH2* → CH2CHCH* + H*", "values": "as above"}], "(Cp)*": [{"step": "(Cp)* → CHCHCHCHCH*", "values": "as above"}, {"step": "(Cp)* → cyclo[CCHCHCHCH]* + H*", "rev-vdW-DF2": [-0.31, 0.75, 6.2, 7.3, 8.2], "r²SCAN+rVV10": [-0.41, 0.75, 6.2, 7.4, 8.2], "optB88-vdW": [-0.29, 0.8, 5.7, 6.9, 7.8], "RPBE": [-0.27, 0.78, 5.9, 7.1, 8.0], "bonds_at_the_saddle": "C–H 1.51 Å", "log10_prefactor": 14.0}], "CO*": [{"step": "CO* → C* + O*", "rev-vdW-DF2": [-1.73, 0.83, 3.9, 5.4, 6.4], "r²SCAN+rVV10": [-1.88, 0.9, 3.1, 4.7, 5.8], "optB88-vdW": [-1.71, 0.82, 4.0, 5.4, 6.4], "RPBE": [-1.4, 1.03, 1.8, 3.6, 4.9], "bonds_at_the_saddle": "C–O 1.88 Å", "log10_prefactor": 12.7}, {"step": "CO* → CO(g)", "values": "as above"}]}, "the_precursor_alone": {"about": "One dose and purge of the precursor on the clean face at 400 °C, in rev-vdW-DF2's simulation.", "gases_given_off_less_taken_up_per_nm2": {"H2(g)": 4.1, "Mo(CH2CHCH2)Cp(CO)2(g)": -1.6}, "left_on_each_nm2": {"C2*": 2.4, "MoCp(CO)2*": 1.5, "C*": 0.51, "O*": 0.16}, "one_of_its_routes": "Mo(CH2CHCH2)Cp(CO)2(g) → MoCp(CO)2* + 5/2 H2(g) + 3/2 C2*", "steps": [{"step": "Mo(CH2CHCH2)Cp(CO)2(g) → Mo(CH2CHCH2)Cp(CO)2*", "values": "as above"}, {"step": "Mo(CH2CHCH2)Cp(CO)2* → MoCp(CO)2* + CH2CHCH2*", "values": "as above"}, {"step": "CH2CHCH2* → CH2CHCH* + H*", "values": "as above"}, {"step": "CH2CHCH* → CHCHCH* + H*", "values": "as above"}, {"step": "CHCHCH* → C2H2* + CH*", "values": "as above"}, {"step": "C2H2* → CHC* + H*", "values": "as above"}, {"step": "CHC* → C2* + H*", "values": "as above"}, {"step": "CH* → C* + H*", "values": "as above"}, {"step": "2 C* → C2*", "times": "1/2", "rev-vdW-DF2": [-0.13, 1.65, -4.3, -1.3, 0.9], "r²SCAN+rVV10": [-0.1, 1.72, -5.0, -1.9, 0.4], "optB88-vdW": [-0.21, 1.57, -3.5, -0.6, 1.4], "RPBE": [-0.35, 1.39, -1.5, 1.1, 2.8], "bonds_at_the_saddle": "C–C 2.06 Å", "log10_prefactor": 13.2}, {"step": "2 H* → H2*, with no saddle by assumption", "times": "5/2", "values": "as above"}, {"step": "H2* → H2(g)", "times": "5/2", "values": "as above"}]}, "by_thermodynamics": {"about": "Each reactant's most favourable overall reaction by itself or with the film, whatever its rate, among the calculated solids and this network's gases, by rev-vdW-DF2's free energy at 300 °C.", "Mo(CH2CHCH2)Cp(CO)2": {"reaction": "20 Mo(s) + Mo(CH2CHCH2)Cp(CO)2(g) → 10 Mo2C(s) + MoO2(s) + 5 H2(g)", "electronic energy, and free energy at 200, 300 and 400 °C with each gas at 1 bar, in eV": {"rev-vdW-DF2": [-9.21, -12.23, -12.58, -12.96], "r²SCAN+rVV10": [-8.45, -11.48, -11.83, -12.21], "optB88-vdW": [-8.87, -11.89, -12.24, -12.62], "RPBE": [-5.31, -8.34, -8.69, -9.06]}, "agreement": "The functionals agree on the sign at 300 °C, where they differ by up to 3.89 eV, or 34% of its mean size."}, "NH3": {"reaction": "2 Mo(s) + NH3(g) → Mo2N(s) + 3/2 H2(g)", "electronic energy, and free energy at 200, 300 and 400 °C with each gas at 1 bar, in eV": {"rev-vdW-DF2": [-0.29, -0.78, -0.82, -0.86], "r²SCAN+rVV10": [-0.12, -0.61, -0.64, -0.69], "optB88-vdW": [-0.35, -0.84, -0.88, -0.92], "RPBE": [0.37, -0.12, -0.16, -0.2]}, "agreement": "The functionals agree on the sign at 300 °C, where they differ by up to 0.72 eV, or 115% of its mean size."}, "H2": "none"}, "decomposition_in_the_gas": {"method": "Single points in Gaussian bases in our DFT code, on PBE0-D3(BJ) structures, for the single steps that a search with the learned potential OrbMol-v2 found likeliest. Saddles have transition-state theory's rates, and bonds that break without one a ceiling, from rejoining at every collision. The rates are for 10 Pa of the vapour in 100 Pa of N2, and are forward ones alone, so less is lost where the products rejoin. Surfaces, chains and routes of several steps aren't counted, and can be far faster. Against 5 measured rates of silanes' and aluminium alkyls' eliminations at high pressure, the rates were off by a mean factor of 18.1 in ωB97M-V, 19.8 in PBE0-D3(BJ) and 86.0 in r²SCAN-D4. As free-energy barriers, in ωB97M-V, 8 differences between them of over 0.2 eV (0.68 on average) were 29% off, and 100% had the right sign. So ωB97M-V missed our pass mark (tenfold, with differences under 50% off and 85% right in sign). No transition metal's rate was checked, nor the slowing at low pressure. These rates aren't in the simulation.", "Mo(CH2CHCH2)Cp(CO)2": {"fastest_at_400_°C": "Mo(CH2CHCH2)Cp(CO)2 → Mo(CH2CHCH2)Cp(CO) + CO", "log10 of a ceiling on the calculated channels' forward rate per second at 200, 300 and 400 °C": {"ωB97M-V": [-2.1, 1.5, 4.0], "PBE0-D3(BJ)": [-6.0, -1.7, 1.3], "r²SCAN-D4": [-6.8, -2.4, 0.7], "ωB97M(2)": [-4.1, -0.2, 2.6], "CCSD(T)": [-3.4, 0.4, 3.1]}}, "NH3": {"fastest_at_400_°C": "NH3 → NH2 + H", "log10 of a ceiling on the calculated channels' forward rate per second at 200, 300 and 400 °C": {"ωB97M-V": [-38.2, -29.6, -23.6], "PBE0-D3(BJ)": [-36.8, -28.6, -22.7], "r²SCAN-D4": [-36.3, -28.1, -22.3], "ωB97M(2)": [-38.4, -29.8, -23.8], "CCSD(T)": [-37.9, -29.4, -23.5]}}, "H2": {"fastest_at_400_°C": "H2 → 2 H", "log10 of a ceiling on the calculated channels' forward rate per second at 200, 300 and 400 °C": {"ωB97M-V": [-39.8, -31.6, -25.8], "PBE0-D3(BJ)": [-38.0, -30.1, -24.5], "r²SCAN-D4": [-39.4, -31.3, -25.6], "ωB97M(2)": [-39.8, -31.6, -25.8], "CCSD(T)": [-40.2, -31.9, -26.1]}}}}, "simulated_growth": {"about": "Simulated every 25 °C. Growth is the metal's atoms a nm² in the last cycle, and counts from 0.15. It's unlimited, as in chemical vapour deposition, if it's over 30 or if a dose of the precursor by itself still deposits over a quarter as much after 200 to 1,900 s of it, on the shared steps, which lack any traps or routes that this cycle's add. That deposit may then still be changing, by tenfold or more. What one reactant deposits otherwise is named at about that share, and etching is a net loss of the metal. Such rates assume an endless supply of gas. Self-limited growth needn't be saturated, since the cycle may clear the residues that stop a reactant by itself. A window is where growth is self-limited, the metal's share of the deposit is within 9 at.% of the film's, the precursor doesn't go on depositing with its residues, and no foreign solid is named. One is named only if it's favoured at the end of every dose (in unlimited growth, of the precursor's), among the elements and the incomplete set of compounds, nearly all binary, that were calculated. The face also has to hold over one atom a nm² of each of its foreign elements, even if only in whole ligands, so a solid may be favoured within a window too. Of several, the one that gains most for each of its atoms is named, though another may be more stable. All four functionals put every checked deposition from a halide, a carbonyl or RuO4 too far uphill, by about half of its enthalpy's mean size, so a lack of growth, or etching, may be false even where they agree.", "doubt": "As the precursor lands, a ligand already lets go of much of its hold on the metal, so its binding includes that, and its first barriers aren't those of the whole molecule. Whether a search finds such a form is partly chance, and can make similar precursors' binding differ by over 2 eV. The precursor's carbon has no sink in the model's main runs, so any that stays shuts the face, and limits the growth by assumption. A lack of deposition by the precursor alone, or a window's upper end, is therefore no sign that it's stable. In the other limit, if its carbon can also become graphite with no barrier, which may be too easy, the precursor alone first goes on depositing at 525 °C in rev-vdW-DF2. Only bare C atoms and chains become graphite, so any other fragments can jam the face, and delay that by over 100 K.", "rev-vdW-DF2": {"outcomes": {"50 to 75 °C": "no growth of Mo, with solid C favoured", "100 to 250 °C": "no growth of Mo, with solid MoC favoured", "275 °C": "no growth of Mo, with solid C favoured", "300 to 600 °C": "no growth of Mo, with solid MoC favoured", "625 to 650 °C": "self-limited growth, with solid MoC favoured"}, "°C": [100, 150, 200, 250, 300, 350, 400], "Mo in a cycle": [0, 0, 0, 0, 0.02, 0.094, 0.13], "Mo from the precursor alone, with no sink for its carbon": [0, 0, 0, 0, 0, 0, 0], "Mo from the precursor alone, if its residues can form solids, and its carbon graphite, with no barrier": [0, 0, 0, 0, 0, 0, 0], "C left in broken ligands by its first dose": [4.9, 4.8, 4.7, 4.7, 4.8, 4.8, 5.2], "at_400_°C_where_the_cycles_give_no_growth": {"left_on_each_nm2": {"N*": 8.1, "C2*": 5.8, "C*": 1.5, "O*": 0.09}, "most_limiting_step": "NH3* + N* → NH2* + NH*, in the dose and purge of NH3. Its barrier on the bare face is 0.58 eV. Made ten times faster both ways, it raises the growth a few cycles later from 0.13 to 0.46, the most of 29 tried that pile up no residue. Over the last 20 of 200 more cycles the mean growth is 0.46 with that haste, and 0.13 without."}}, "r²SCAN+rVV10": {"outcomes": {"50 to 100 °C": "no growth of Mo, with solid C favoured", "125 to 400 °C": "no growth of Mo, with solid MoC favoured", "425 to 500 °C": "self-limited growth, with solid MoC favoured", "525 to 650 °C": "no growth of Mo, with solid MoC favoured"}, "°C": [100, 150, 200, 250, 300, 350, 400], "Mo in a cycle": [0, 0, 0, 0, 0, 0.041, 0.12], "Mo from the precursor alone, with no sink for its carbon": [0, 0, 0, 0, 0, 0, 0], "Mo from the precursor alone, if its residues can form solids, and its carbon graphite, with no barrier": [0, 0, 0, 0, 0, 0, 0], "C left in broken ligands by its first dose": [4.9, 4.8, 4.7, 4.7, 4.7, 4.8, 4.9], "at_400_°C_where_the_cycles_give_no_growth": {"left_on_each_nm2": {"N*": 8.3, "C2*": 5.9, "CN*": 0.77, "C*": 0.39}, "most_limiting_step": "NH3* + N* → NH2* + NH*, in the dose and purge of NH3. Its barrier on the bare face is 0.62 eV. Made ten times faster both ways, it raises the growth a few cycles later from 0.12 to 0.35, the most of 23 tried that pile up no residue. Over the last 20 of 200 more cycles the mean growth is 0.34 with that haste, and 0.12 without."}}, "optB88-vdW": {"outcomes": {"50 to 100 °C": "no growth of Mo, with solid C favoured", "125 to 175 °C": "no growth of Mo, with solid MoC favoured", "200 to 525 °C": "no growth of Mo, with solid C favoured", "550 °C": "self-limited growth, with solid C favoured", "575 to 650 °C": "self-limited growth, with solid MoC favoured"}, "°C": [100, 150, 200, 250, 300, 350, 400], "Mo in a cycle": [0, 0, 0, 0, 0, 0.06, 0.099], "Mo from the precursor alone, with no sink for its carbon": [0, 0, 0, 0, 0, 0, 0], "Mo from the precursor alone, if its residues can form solids, and its carbon graphite, with no barrier": [0, 0, 0, 0, 0, 0, 0], "C left in broken ligands by its first dose": [4.9, 4.7, 4.7, 4.7, 4.8, 4.9, 5.4], "at_400_°C_where_the_cycles_give_no_growth": {"left_on_each_nm2": {"N*": 7.9, "C2*": 5.9, "C*": 1.6, "O*": 0.057}, "most_limiting_step": "NH3* + N* → NH2* + NH*, in the dose and purge of NH3. Its barrier on the bare face is 0.60 eV. Made ten times faster both ways, it raises the growth a few cycles later from 0.099 to 0.49, the most of 29 tried that pile up no residue. Over the last 20 of 200 more cycles the mean growth is 0.49 with that haste, and 0.099 without."}}, "RPBE": {"outcomes": {"50 to 450 °C": "no growth of Mo, with solid C favoured", "475 °C": "no growth of Mo, with solid Mo2C favoured", "500 to 650 °C": "self-limited growth, with solid Mo2C favoured"}, "°C": [100, 150, 200, 250, 300, 350, 400], "Mo in a cycle": [0, 0, 0, 0, 0, 0.021, 0.079], "Mo from the precursor alone, with no sink for its carbon": [0, 0, 0, 0, 0, 0, 0], "Mo from the precursor alone, if its residues can form solids, and its carbon graphite, with no barrier": [0, 0, 0, 0, 0, 2.4, 21], "C left in broken ligands by its first dose": [4.5, 4.5, 4.5, 4.5, 4.6, 5.3, 8.5], "at_400_°C_where_the_cycles_give_no_growth": {"left_on_each_nm2": {"N*": 7.2, "C2*": 5.2, "C*": 0.97, "O*": 0.096}, "most_limiting_step": "C2H2* → C2H2(g), in the dose and purge of H2. Its barrier on the bare face is 3.41 eV. Made ten times faster both ways, it raises the growth a few cycles later from 0.08 to 0.16, the most of 36 tried that pile up no residue. Over the last 20 of 200 more cycles the mean growth is 0.16 with that haste, and 0.08 without."}}, "rev-vdW-DF2, if every adsorbate crowds every other": {"50 to 100 °C": "no growth of Mo, with solid MoC favoured", "125 to 150 °C": "no growth of Mo, with solid C favoured", "175 to 250 °C": "no growth of Mo, with solid MoC favoured", "275 to 325 °C": "no growth of Mo, with solid C favoured", "350 to 400 °C": "no growth of Mo, with solid MoC favoured", "425 to 525 °C": "no growth of Mo, with solid C favoured", "550 to 650 °C": "no growth of Mo, with solid MoC favoured"}}, "one_simulated_cycle": {"about": "Cycle 5 of rev-vdW-DF2's simulation at 625 °C, on each nm². Only the largest amounts are given.", "doses": [{"dose": "Mo(CH2CHCH2)Cp(CO)2", "gases_given_off_less_taken_up": {"H2(g)": 0.88, "CO(g)": 0.35, "Mo(CH2CHCH2)Cp(CO)2(g)": -0.18, "N2(g)": 0.049}, "left_after_its_purge": {"N*": 6.5, "C2*": 6.3, "C*": 1.6}}, {"dose": "NH3", "gases_given_off_less_taken_up": {"H2(g)": 460, "NH3(g)": -310, "N2(g)": 150, "HCN(g)": 1.3}, "left_after_its_purge": {"N*": 6.9, "C2*": 5.2, "C*": 2.4}}, {"dose": "H2", "gases_given_off_less_taken_up": {"N2(g)": 0.17, "H2(g)": -0.065, "C2H2(g)": 0.029, "HCN(g)": 0.027, "C2H4(g)": 0.0087}, "left_after_its_purge": {"N*": 6.6, "C2*": 5.1, "C*": 2.4}}]}, "simulated_window_up_to_400_°C": {"rev-vdW-DF2": "none", "r²SCAN+rVV10": "none", "optB88-vdW": "none", "RPBE": "none", "agreement": "No functional has one.", "rev-vdW-DF2, if every adsorbate crowds every other": "none"}}